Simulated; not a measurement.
{"formula": "Pd6CuAl2", "space_group": "P4_2/mnm", "property": "relaxed structure and formation energy", "method": {"name": "r²SCAN", "program": "dft", "known_error": "On alloys and other crystals with few anions or none in our tests, it missed measured formation enthalpies by 0.05 eV per atom and volumes by 1.5% on average. Its competing phases and elements may have used any of our builds. Put on one zero, their energies agreed within 0.13 meV per atom in nine of ten, but about one magnetic run in fifty ended in another state."}, "notes": ["A learned potential took the relaxation's first steps, and DFT finished it. No distortion of lower symmetry was looked for, except any that an order of spins or orbitals brings, so the crystal may be unstable against one.", "The hull is built from a list of measured and predicted phases of these elements, in the same method. Most of those were relaxed by a learned potential and then loosely by DFT, which in a few left the potential's cell as it was.", "In our tests the cohesive energies of 22 transition metals missed by 0.4 eV per atom on average, and a compound carries its elements' errors in proportion.", "The states at the Fermi level are averaged over about 0.1 eV.", "A label such as Pd1 counts that element's sites, in the structure's order.", "The formation energy is relative to fcc Pd (ferromagnetic in r²SCAN, unlike the real metal; the moments lower that metal by about 10 meV per Pd atom), fcc Cu and fcc Al."], "structure": {"cell": {"a": 7.892, "c": 4.088}, "sites": [["Pd", "4f", 0.3684, 0.3684, 0], ["Pd", "8i", 0.0229, 0.3238, 0], ["Cu", "2a", 0, 0, 0], ["Al", "4g", 0.3052, 0.6948, 0]], "relaxed_in": "r²SCAN", "before_relaxation": {"source": "a calculated one from the Alexandria database", "space_group": "P4_2/mnm", "cell": {"a": 7.985, "c": 4.125}, "sites": [["Pd", "4f", 0.3679, 0.3679, 0], ["Pd", "8i", 0.0223, 0.3241, 0], ["Cu", "2a", 0, 0, 0], ["Al", "4g", 0.3052, 0.6948, 0]]}}, "values": {"formation_energy_eV_per_atom": -0.598, "energy_above_hull_meV_per_atom": 16, "cohesive_energy_eV_per_atom": 4.56, "band_gap_eV": 0.0, "states_at_fermi_level_per_eV_per_atom": 0.38, "unenhanced_sommerfeld_coefficient_mJ_per_K2_per_mol_of_atoms": 0.9, "density_g_per_cm3": 9.86, "volume_Å3_per_atom": 14.14, "magnetic_order": "none", "dimensions_of_bonding": 3, "is_polar": false, "nearest_neighbours_Å": {"Pd–Cu": 2.52, "Pd–Al": 2.59}, "neighbours": {"Pd1": "2 Cu at 2.52 Å, 4 Al (2 at 2.62 and 2 at 2.82 Å) and 7 Pd (2 at 2.75, 4 at 2.82 and 1 at 2.94 Å)", "Pd2": "1 Cu at 2.56 Å, 3 Al (1 at 2.59 and 2 at 2.66 Å) and 8 Pd at 2.75 to 2.85 Å [cuboctahedron]", "Cu": "8 Pd (4 at 2.52 and 4 at 2.56 Å) and 4 Al at 2.98 Å", "Al": "10 Pd at 2.59 to 2.82 Å and 2 Cu at 2.98 Å"}, "lowest_mixture_of_other_formulas": [{"formula": "Pd4CuAl", "space_group": "Cmmm", "share_of_atoms": 0.667, "formation_energy_eV_per_atom": -0.502, "structure_is_by_analogy": true}, {"formula": "Pd2Al", "space_group": "Pnma", "share_of_atoms": 0.333, "formation_energy_eV_per_atom": -0.828, "structure_is_from": "the Materials Project"}], "energy_above_that_mixture_meV_per_atom": 12}, "notes_on_the_results": {"notes": ["The crystal lies 16 meV per atom above another structure of this formula, one from Alexandria in space group Fmmm. That structure has a formation energy of −0.614 eV per atom and 14.1 Å³ per atom, and is listed with 9 atoms in its primitive cell. On its own mesh of k-points, that structure's gap is zero in r²SCAN.", "No lower state came from starting with parallel spins."]}, "run_times": {"relaxation_and_ground_state": ["The learned potential PET-MAD, first guess at the structure, which DFT may not use (18 atoms): 10 s on 4 vCPUs (AMD EPYC).", "r²SCAN single point, 5 runs (18 atoms): from 26 s (160 k-points, light settings) to 53 s (350 k-points) on 4 vCPUs (Intel Xeon), summing to 3.3 min.", "r²SCAN relaxation (18 atoms, 160 k-points, 5 steps): 17 s on 16 vCPUs (Intel Xeon).", "r²SCAN single point with band energies (18 atoms, 180 k-points, bands at 108 k-points): 29 s on 16 vCPUs (Intel Xeon).", "Together these used 26 vCPU-minutes."]}}